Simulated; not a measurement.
{"formula": "Pt3Si", "space_group": "Pnma", "property": "surface energy and work function", "of": {"face": "(0 1 1)", "termination": "Pt, with PtSi at 0.53 Å beneath it as cut"}, "method": {"name": "r²SCAN on a slab", "program": "dft", "known_error": "In our r²SCAN tests, work functions were 0.2 eV too low on average and up to 0.7 (37 faces of 16 crystals), and five elements' mean surface energies within 21% of measurement; compounds' are untested."}, "notes": ["The surface stress is rough: in our test on one face of a metal, it went from 0.8 to 1.9 N/m with the mesh and the thickness.", "The cut breaks 26.4 Pt–Pt (2.80 to 3.00 Å) and 15.1 Pt–Si (2.38 to 2.65 Å) bonds per nm², for the two new faces together.", "The slab is bare and stoichiometric. A learned potential (PET-OMat) chose its cut and starting positions, from which r²SCAN relaxed it. A reconstruction may have been missed, and no other thickness was tried.", "The values leave out spin–orbit coupling."], "structure": {"cell": {"a": 5.656, "b": 7.574, "c": 5.54}, "sites": [["Pt", "4c", 0.0043, 0.25, 0.0796], ["Pt", "8d", 0.1807, 0.0482, 0.6867], ["Si", "4c", 0.4127, 0.25, -0.0023]], "relaxed_in": "r²SCAN", "starting_structure": "a calculated one from the Materials Project", "slab": {"atoms": 48, "thickness_A": 13.4, "surface_cell": {"a": 5.66, "b": 9.38, "gamma": 90.0}}}, "values": {"surface_energy_J_per_m2": 1.51, "work_function_eV": 5.37, "tensile_surface_stress_averaged_over_directions_N_per_m": 3.7, "outer_atoms_move_out_from_slab_middle_A": {"Pt": -0.3}}, "ground_state": {"method": "r²SCAN", "program": "dft", "energy_above_hull_meV_per_atom": 72, "magnetic_order": "none"}, "notes_on_the_results": {"notes": ["Another cut of this face gives 1.56 J/m²."]}, "run_times": {"this_property": ["The learned potential PET-OMat, first guess at the structure, which DFT may not use (16 atoms): 9 s on 4 vCPUs (AMD EPYC).", "The learned potential PET-OMat, screening and relaxations of candidate slabs, 3 runs (at most 112 atoms): from 80 s (1 face) to 6.1 min (14 faces) on 16 vCPUs (AMD EPYC), summing to 9.4 min.", "r²SCAN relaxation in a fixed cell, 4 runs (cell with vacuum): from 42 s (32 atoms, 49 k-points, 6 steps) to 90 s (48 atoms, 28 k-points, 7 steps) on 16 vCPUs (AMD EPYC), summing to 4.9 min.", "r²SCAN single point, 7 runs: from 24 s (16 atoms, 960 k-points) to 87 s (32 atoms, 80 k-points, cell with vacuum) on 16 vCPUs (AMD EPYC), summing to 5.3 min.", "Together these used 5.3 vCPU-hours.", "These runs were for 4 cuts of its faces together."]}}